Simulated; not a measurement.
{"material": "W(110) on TiAl-ended Ti₃AlC(001) (antiperovskite structure)", "family": "metal films on conducting carbides and nitrides", "design": {"metal": "W(110)", "substrate": "Ti3AlC(001):TiAl"}, "interface": "W(110) on TiAl-ended Ti₃AlC(001) (antiperovskite structure)", "metal_structure": "bcc", "model": "A clean film on a clean face, at 0 K. It is strained to a common cell with at least six of its atoms to a layer, and never to a smaller one or a multiple of that, even where the two lattices match, so it usually meets the face at many different sites. The work of adhesion is the work to part them, or twice the metal's surface energy if that is less. The contact angle follows from it by the Young–Dupré equation.", "method": "r²SCAN+rVV10 with PAW at 450 eV, in the DFT code. The learned potential PET-MAD searched for the face's reconstruction and the film's placing, and DFT relaxed the lowest that it found, with the ceramic's lower half held and the film's outer layers rigid. There is no dipole correction. Each material's crystal and surface energy, and an insulator's band edges, were calculated once beforehand, and aren't among this design's timed runs.", "check_against_measurements": {"summary": "The work of adhesion was compared with published wetting, mostly read at second hand (Samsonov 1980, Xiao 1996, Nicholas 1998, Frage 2002, and others). Nearly all is of liquid drops, whose works were divided by 0.78, the median ratio of the liquids' measured tensions to the calculated surface energies. Only six pairs on these crystals were scored, too few for a verdict. Changes between Ag, Cu, Co and Ni on TiN were 0.89 J/m² off, against 1.68 for predicting none. The one change of substrate was 2.7 J/m² off, against a single doubtful angle for Co on ZrN, so the least change is supported only for a change of metal. On TiN and TiC, Ag, Cu, Co and Sn came out 0.5 to 1.2 J/m² too high. Pairs that reacted in the laboratory or were disputed were left out, though some are allowed here, such as Co on TiC. The angle was not scored, and the height is unchecked. Those six are all on the rock salt structure. Two that were found later, Cu on Mo₂C and Ag on Ti₂SnC, were missed by 0.1 and 0.2 J/m². The second was calculated to wet fully, so its value is just twice silver's surface energy. The other structures are unchecked, as are films of Sb, Bi and compounds.", "properties": {"work of adhesion": {"bar": "missed, with an error in a change of 1.30 J/m² where at most 0.45 was allowed, on 4 independent changes where 8 were needed", "least_change_taken_as_resolved": "1.5 J/m²"}}}, "warnings": ["This face's ending names its highest atoms, or an ionic crystal's highest cation, which needn't make up its whole outer plane."], "work_of_adhesion_J_per_m2": 4.06, "work_to_part_J_per_m2": 4.06, "work_to_part_before_sides_relax_J_per_m2": 4.52, "work_to_part_by_PET_MAD_J_per_m2": 3.8, "given_back_as_sides_relax_J_per_m2": {"film": 0.15, "ceramic": 0.31}, "contact_angle_degrees": 88, "metal_surface_energy_J_per_m2": 3.91, "ceramic_surface_energy_mean_of_both_faces_J_per_m2": 2.25, "first_layer_above_highest_ceramic_atom_angstrom": 2.18, "first_layer_to_nearest_ceramic_atom": {"W–Ti": {"least_angstrom": 2.53, "mean_angstrom": 2.77, "film_atoms": 12, "film_atoms_near_the_least": 10, "near_means_within_angstrom": 0.35}, "W–Al": {"least_angstrom": 2.64, "mean_angstrom": 2.86, "film_atoms": 12, "film_atoms_near_the_least": 10, "near_means_within_angstrom": 0.35}, "W–C": {"least_angstrom": 4.39, "mean_angstrom": 4.64, "film_atoms": 12, "film_atoms_near_the_least": 10, "near_means_within_angstrom": 0.35}}, "in_the_top_angstrom_of_a_cell_of_the_bare_face": "1 Ti and 1 Al", "area_angstrom2": 86.5, "film_principal_strains": [0.0404, -0.0191], "angle_as_laid_between_film_shortest_in_plane_bond_and_face_shortest_repeat_degrees": 7.1, "k_mesh": [3, 3, 1], "crystals": ["Ti₃AlC is indexed in Pm-3m, with a = 4.160 Å, as DFT relaxed it. It started from the Materials Project's entry mp-3271, which PET-MAD relaxed first."], "structure_relaxed_by_PET_MAD": {"cell_angstrom": [[4.16, 8.321, 0.0], [-8.321, 4.16, 0.0], [0.0, 0.0, 26.389]], "elements": ["Ti", "Ti", "Ti", "Ti", "Ti", "Al", "Al", "Al", "Al", "Al", "Ti", "Ti", "Ti", "Ti", "Ti", "Ti", "Ti", "Ti", "Ti", "Ti", "C", "C", "C", "C", "C", "Ti", "Ti", "Ti", "Ti", "Ti", "Al", "Al", "Al", "Al", "Al", "Ti", "Ti", "Ti", "Ti", "Ti", "Ti", "Ti", "Ti", "Ti", "Ti", "C", "C", "C", "C", "C", "W", "W", "W", "W", "W", "W", "W", "W", "W", "W", "W", "W", "W", "W", "W", "W", "W", "W", "W", "W", "W", "W", "W", "W", "W", "W", "W", "W", "W", "W", "W", "W", "W", "W", "W", "W", "W", "W", "W", "W", "W", "W", "W", "W", "W", "W", "W", "W"], "positions_angstrom": [[-2.137, 2.374, 11.963], [-2.015, 5.943, 11.964], [-2.572, 10.52, 11.974], [-6.237, 6.238, 11.878], [2.581, 6.121, 11.977], [-4.378, 4.166, 11.983], [-4.065, 8.049, 11.84], [4.065, 8.588, 11.851], [0.22, 4.151, 11.983], [-0.009, 8.329, 11.942], [-2.076, 4.159, 9.768], [-2.001, 8.3, 9.842], [-6.278, 4.17, 9.794], [2.123, 4.147, 9.796], [2.007, 8.339, 9.844], [-4.194, 2.13, 9.849], [-4.146, 6.188, 9.773], [-4.162, 10.398, 9.741], [-0.02, 2.122, 9.774], [0.028, 6.184, 9.848], [-2.111, 2.098, 9.845], [-2.053, 6.22, 9.844], [-2.107, 10.395, 9.873], [-6.242, 6.239, 9.787], [2.102, 6.246, 9.878], [-2.08, 2.08, 7.746], [-2.08, 6.241, 7.746], [-2.08, 10.401, 7.746], [-6.241, 6.241, 7.746], [2.08, 6.241, 7.746], [-4.16, 4.16, 7.746], [-4.16, 8.321, 7.746], [0.0, 0.0, 7.746], [-0.0, 4.16, 7.746], [-0.0, 8.321, 7.746], [-2.08, 4.16, 5.813], [-2.08, 8.321, 5.813], [-6.241, 4.16, 5.813], [2.08, 4.16, 5.813], [2.08, 8.321, 5.813], [-4.16, 2.08, 5.815], [-4.16, 6.241, 5.815], [-4.16, 10.401, 5.815], [-0.0, 2.08, 5.815], [-0.0, 6.241, 5.815], [-2.08, 2.08, 5.5], [-2.08, 6.241, 5.5], [-2.08, 10.401, 5.5], [-6.24, 6.241, 5.5], [2.08, 6.241, 5.5], [-4.017, 9.083, 14.256], [-1.885, 13.075, 14.172], [-4.287, 11.7, 14.259], [-6.893, 10.44, 14.262], [-2.266, 16.035, 14.175], [-4.56, 14.545, 14.115], [-6.98, 13.144, 14.178], [-9.639, 11.795, 14.188], [-5.093, 17.328, 14.274], [-7.379, 15.941, 14.273], [-1.408, 10.341, 14.254], [0.412, 14.566, 14.115], [-2.609, 8.3, 16.436], [-0.507, 12.478, 16.43], [-2.925, 11.075, 16.453], [-5.382, 9.706, 16.454], [-0.869, 15.237, 16.407], [-3.281, 13.866, 16.406], [-5.7, 12.482, 16.436], [-8.158, 11.093, 16.44], [-3.644, 16.624, 16.432], [-6.043, 15.231, 16.445], [-8.47, 13.848, 16.436], [-6.429, 18.033, 16.448], [-3.982, 9.002, 18.654], [-1.902, 13.162, 18.654], [-4.329, 11.776, 18.654], [-6.756, 10.389, 18.654], [-2.249, 15.936, 18.654], [-4.676, 14.549, 18.654], [-7.102, 13.162, 18.654], [-9.529, 11.776, 18.654], [-5.022, 17.323, 18.654], [-7.449, 15.936, 18.654], [-1.555, 10.389, 18.654], [0.525, 14.549, 18.654], [-2.595, 8.309, 20.889], [-0.515, 12.469, 20.889], [-2.942, 11.082, 20.889], [-5.369, 9.696, 20.889], [-0.862, 15.243, 20.889], [-3.289, 13.856, 20.889], [-5.716, 12.469, 20.889], [-8.143, 11.082, 20.889], [-3.636, 16.63, 20.889], [-6.062, 15.243, 20.889], [-8.489, 13.856, 20.889], [-6.409, 18.016, 20.889]]}, "structure_relaxed_by_DFT": {"cell_angstrom": [[4.16, 8.321, 0.0], [-8.321, 4.16, 0.0], [0.0, 0.0, 26.389]], "elements": ["Ti", "Ti", "Ti", "Ti", "Ti", "Al", "Al", "Al", "Al", "Al", "Ti", "Ti", "Ti", "Ti", "Ti", "Ti", "Ti", "Ti", "Ti", "Ti", "C", "C", "C", "C", "C", "Ti", "Ti", "Ti", "Ti", "Ti", "Al", "Al", "Al", "Al", "Al", "Ti", "Ti", "Ti", "Ti", "Ti", "Ti", "Ti", "Ti", "Ti", "Ti", "C", "C", "C", "C", "C", "W", "W", "W", "W", "W", "W", "W", "W", "W", "W", "W", "W", "W", "W", "W", "W", "W", "W", "W", "W", "W", "W", "W", "W", "W", "W", "W", "W", "W", "W", "W", "W", "W", "W", "W", "W", "W", "W", "W", "W", "W", "W", "W", "W", "W", "W", "W", "W"], "positions_angstrom": [[-2.132, 2.377, 11.989], [-2.024, 5.936, 11.99], [-2.599, 10.55, 12.001], [-6.24, 6.235, 11.889], [2.6, 6.081, 12.002], [-4.37, 4.175, 11.93], [-4.062, 8.046, 11.8], [4.061, 8.585, 11.8], [0.214, 4.137, 11.93], [-0.005, 8.327, 11.909], [-2.079, 4.159, 9.765], [-2.004, 8.303, 9.844], [-6.276, 4.166, 9.783], [2.115, 4.152, 9.784], [2.001, 8.336, 9.848], [-4.19, 2.142, 9.828], [-4.138, 6.193, 9.789], [-4.161, 10.401, 9.749], [-0.022, 2.123, 9.79], [0.03, 6.178, 9.829], [-2.112, 2.091, 9.853], [-2.049, 6.227, 9.853], [-2.091, 10.386, 9.89], [-6.24, 6.239, 9.799], [2.09, 6.253, 9.89], [-2.08, 2.08, 7.746], [-2.08, 6.241, 7.746], [-2.08, 10.401, 7.746], [-6.241, 6.241, 7.746], [2.08, 6.241, 7.746], [-4.16, 4.16, 7.746], [-4.16, 8.321, 7.746], [0.0, 0.0, 7.746], [0.0, 4.16, 7.746], [0.0, 8.321, 7.746], [-2.08, 4.16, 5.813], [-2.08, 8.321, 5.813], [-6.241, 4.16, 5.813], [2.08, 4.16, 5.813], [2.08, 8.321, 5.813], [-4.16, 2.08, 5.815], [-4.16, 6.241, 5.815], [-4.16, 10.401, 5.815], [-0.0, 2.08, 5.815], [-0.0, 6.241, 5.815], [-2.08, 2.08, 5.5], [-2.08, 6.241, 5.5], [-2.08, 10.401, 5.5], [-6.24, 6.241, 5.5], [2.08, 6.241, 5.5], [-4.025, 9.079, 14.228], [-1.886, 13.07, 14.163], [-4.289, 11.708, 14.228], [-6.894, 10.43, 14.235], [-2.268, 16.036, 14.163], [-4.57, 14.552, 14.091], [-7.008, 13.155, 14.162], [-9.626, 11.791, 14.162], [-5.08, 17.311, 14.238], [-7.396, 15.955, 14.237], [-1.42, 10.356, 14.232], [0.414, 14.554, 14.091], [-2.608, 8.306, 16.375], [-0.511, 12.482, 16.378], [-2.933, 11.078, 16.39], [-5.38, 9.706, 16.39], [-0.868, 15.239, 16.353], [-3.285, 13.865, 16.353], [-5.706, 12.479, 16.376], [-8.158, 11.094, 16.385], [-3.642, 16.623, 16.378], [-6.043, 15.225, 16.379], [-8.477, 13.852, 16.385], [-6.431, 18.039, 16.379], [-3.983, 9.005, 18.59], [-1.903, 13.166, 18.59], [-4.33, 11.779, 18.59], [-6.757, 10.392, 18.59], [-2.25, 15.939, 18.59], [-4.676, 14.552, 18.59], [-7.103, 13.166, 18.59], [-9.53, 11.779, 18.59], [-5.023, 17.326, 18.59], [-7.45, 15.939, 18.59], [-1.556, 10.392, 18.59], [0.524, 14.552, 18.59], [-2.596, 8.312, 20.825], [-0.516, 12.472, 20.825], [-2.943, 11.085, 20.825], [-5.37, 9.699, 20.825], [-0.863, 15.246, 20.825], [-3.29, 13.859, 20.825], [-5.717, 12.472, 20.825], [-8.143, 11.085, 20.825], [-3.636, 16.633, 20.825], [-6.063, 15.246, 20.825], [-8.49, 13.859, 20.825], [-6.41, 18.019, 20.825]]}, "run_times": ["search of a film's placings with PET-MAD (98 atoms): 44 s on 16 vCPUs (Intel Xeon).", "r²SCAN+rVV10 relaxation of a slab, 5 runs (48 to 98 atoms): 30 to 281 s each on 16 vCPUs (AMD EPYC, Intel Xeon)."]}